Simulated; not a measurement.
{"formula": "KLuTe2", "space_group": "P6_3/mmc", "property": "spin–orbit splittings at the band edges", "method": {"name": "r²SCAN with spin–orbit coupling", "program": "dft", "known_error": "In our tests on 11 semiconductors with no atom heavier than tellurium, r²SCAN's split-off energies were typically 5% under the measured ones (in Carrier and Wei, arXiv:cond-mat/0403409), while its gaps are usually too narrow, and its spin splittings have had only one test against measurement (Sakano et al., arXiv:1205.3005)."}, "notes": ["The bands, and so the gap, were made self-consistent with spin–orbit coupling, with no atom moved.", "The crystal has an inversion, which with time reversal keeps every level twofold, so no band's spins are split.", "The remaining notes are on the crystal's structure and ground state.", "The gap in r²SCAN+rVV10 is typically 20 to 30% too narrow, by our tests.", "With spin–orbit coupling a gap in r²SCAN+rVV10 is usually too narrow, so it needn't be nearer the real one than the gap without."], "values": {"r²SCAN_gap_without_the_coupling_eV": 1.66, "r²SCAN_gap_with_the_coupling_eV": 1.36, "valence_top_at": "Γ", "conduction_bottom_at": "M", "valence_spin_splitting_meV": 0, "valence_spin_splitting_coefficient_α_eV_Å": 0, "conduction_spin_splitting_meV": 0, "conduction_spin_splitting_coefficient_α_eV_Å": 0}, "structure": {"cell": {"a": 4.374, "c": 16.318}, "sites": [["K", "2c", "1/3", "2/3", 0.25], ["Lu", "2a", 0, 0, 0], ["Te", "4f", "1/3", "2/3", 0.6033]], "relaxed_in": "r²SCAN+rVV10", "starting_structure": "a calculated one from the Alexandria database"}, "ground_state": {"method": "r²SCAN+rVV10", "program": "dft", "energy_above_hull_meV_per_atom": 8, "magnetic_order": "none"}, "notes_on_the_results": {"notes": ["Without the coupling, neither edge is a threefold level that lies clear of the other bands, so no split-off energy is given.", "The remaining notes are on the crystal's structure and ground state.", "The crystal lies 8 meV per atom above another structure of this formula, one built by analogy with a form of KErTe₂, in space group R-3m."]}, "run_times": {"this_property": ["r²SCAN single point, 2 runs (8 atoms): 17 s (54 k-points) and 22 s (243 k-points) on 4 vCPUs (Intel Xeon).", "r²SCAN single point with band energies, 2 runs (8 atoms, 54 k-points): 13 s (bands at 18 k-points) and 36 s (bands at 47 k-points) on 4 vCPUs (Intel Xeon).", "r²SCAN+SOC single point with band energies (8 atoms, 54 k-points, with a search for the band edges over many further k-points): 14 s on 16 vCPUs (Intel Xeon).", "Together these used 9.6 vCPU-minutes."]}}